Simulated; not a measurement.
{"formula": "PaTe2At2", "space_group": "C2/m", "property": "effective masses", "method": {"name": "r²SCAN+rVV10 without spin–orbit coupling or phonons, as the bare bands' conductivity masses, averaged over each edge's carriers at 300 K", "program": "The DFT code and BoltzTraP2 26.3.1", "known_error": "Our tests don't cover masses that fail their checks, or that are from a gap under 0.1 eV."}, "notes": ["Carrier masses, by BoltzTraP2 on the DFT code's bands in r²SCAN+rVV10 without spin–orbit coupling, whose gap is 0.09 eV. They are averaged over the carriers in all of a band edge's valleys at 300 K, with one relaxation time, and over magnetic domains. The figures in these notes are only a guide, and aren't given as values.", "In reality an actinide's 5f bands are much changed by spin–orbit coupling and by correlation, which are left out, so the figures for any edge that is made of them are only a rough guide.", "The remaining notes are on the crystal's structure and ground state.", "Nearly all the compounds of At from which the hull is built are copies of like elements' compounds, so a missing competing phase is likelier than usual.", "Few compounds of Pa have been made, so a missing competing phase is likelier than usual.", "Spin–orbit coupling, left out unless a result names it, is strong in At. In our r²SCAN tests it raised four astatides' formation energies by 0.2 eV per At atom, lowered KAtF₄'s by as much, and narrowed the astatides' gaps by up to 0.9 eV.", "A partly filled 5f shell has several states in r²SCAN, and a calculation can end in one that is up to 0.1 eV per atom above the lowest, with another gap and another ranking of the magnetic orders. In our tests, r²SCAN's volumes for metals with moments on uranium, plutonium or americium ran from 6% too small to 15% too large.", "The ground state's moments on protactinium are the spins alone, without the orbital moments that spin–orbit coupling brings. The real moments on protactinium, and their order, may be quite different, and in many such metals they vanish.", "r²SCAN+rVV10 can choose the wrong magnetic order, or give one to a crystal that really has none."], "caution": "Some of these results are doubtful; see the notes after them.", "structure": {"cell": {"a": 7.72, "b": 14.15, "c": 7.858, "beta": 110.68}, "sites": [["Pa", "4g", 0, 0.1356, 0], ["Te", "4i", 0.1307, 0, 0.3394], ["Te", "4i", 0.3426, 0, 0.1223], ["At", "8j", 0.2331, 0.2058, 0.7452]], "relaxed_in": "r²SCAN+rVV10", "starting_structure": "a guess, made by putting other elements into another crystal's structure, with its cell estimated from like compounds, by learned potentials and a fit to DFT's volumes"}, "values": {"electron_mass_mₑ": null, "hole_mass_mₑ": null}, "ground_state": {"method": "r²SCAN+rVV10", "program": "dft", "energy_above_hull_meV_per_atom": 10, "magnetic_order": "antiferromagnetic", "kind_of_order_is_decided_in_this_method": false}, "notes_on_the_results": {"notes": ["Electrons: 0.30 mₑ at 2° from [10−1], 3.02 along b and 4.48 along [101], with a harmonic mean of 0.77. Within the layers the mass runs from 0.41 mₑ along a to 3.02 along b, with a harmonic mean of 0.72. Their density-of-states mass, with all bands and valleys, is 1.80 mₑ. At the edge's own wavevector, the next band of its spin lies 0.35 eV higher. Among the states within 0.1 eV of the edge, that vertical distance falls to about 0.07 eV.", "Holes: 1.58 mₑ along b, 3.84 at 11° from a and 31.6 at 11° from the normal to the ab plane, with a harmonic mean of 3.24. Within the layers the mass runs from 1.58 mₑ along b to 3.97 along a, with a harmonic mean of 2.26. Their density-of-states mass, with all bands and valleys, is 5.81 mₑ. At the edge's own wavevector, the next band of its spin lies 0.44 eV lower. Among the states within 0.1 eV of the edge, that vertical distance falls to about 0.34 eV.", "The magnetic cell is twice as large as the crystal's primitive cell. That folds the bands, so the next band can be the same one, brought from another wavevector.", "With a gap under 0.1 eV the masses are unsure, since a slight error in the levels could close it, or change a light mass greatly.", "The remaining notes are on the crystal's structure and ground state.", "The magnetic order is undecided, since the lowest states are too close to rank with confidence.", "In its magnetic order, a distortion strains the crystal by up to 0.2% and shifts atoms by up to 0.04 Å, which is averaged out in the structure that is given.", "In r²SCAN+rVV10, a gap as narrow as this crystal's is often half the real one, or less."]}, "run_times": {"this_property": ["r²SCAN+rVV10 single point with band energies, 7 runs (20 atoms, 144 k-points, spin-polarised): from 19 min (bands at 38 k-points) to 40 min (bands at 320 k-points) on 16 vCPUs (Intel Xeon), summing to 3.1 h.", "BoltzTraP2, band interpolation and Boltzmann transport (20 atoms, 10 bands, 827 irreducible k-points): 25 s on 4 vCPUs (Intel Xeon).", "Together these used 50 vCPU-hours."]}}